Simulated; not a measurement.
{"formula": "La3Tl", "space_group": "Pm-3m", "property": "magnetic ground state among collinear orders", "method": {"name": "r²SCAN", "program": "dft", "known_error": "On metals with no moment on V to Ni or in an f shell in our tests, it told rightly whether a magnet has a net moment or is an antiferromagnet in 4 of 7, gave moments to 7 of 18 that have no magnetic order, and made weak magnets' moments several times too large. Its competing phases and elements may have used one too. Put on one zero, their energies agreed within 0.13 meV per atom in nine of ten, but about one magnetic run in fifty ended in another state."}, "notes": ["The moments are spins alone, and a site's is that within a sphere whose radius is about 0.4 of its atom's shortest bond.", "The values with spin–orbit coupling rest on a further run, with no atom moved and the spins started along c. All the others leave it out.", "The polarisation is averaged over about 0.1 eV."], "caution": "Some of these results are doubtful; see the notes after them.", "values": {"magnetic_order": "ferromagnetic", "kind_of_order_is_decided_in_this_method": false, "net_moment_μB_per_formula_unit": 1.06, "magnetisation_T": 0.094, "site_moments_μB": {"La": 0.23, "Tl": -0.03}, "spin_polarisation_at_fermi_level_percent": 17, "with_spin_orbit": {"sizes_of_spin_moments_μB": {"La": 0.22}, "net_spin_moment_μB_per_formula_unit": 0.99}, "without_it_on_the_same_k_points": {"sizes_of_spin_moments_μB": {"La": 0.22}, "net_spin_moment_μB_per_formula_unit": 1.0}, "list_of_orders": [{"order": "parallel spins", "energy_meV_per_magnetic_atom": 0}, {"order": "spins opposed in 1/3 of the La–La pairs at 5.08 Å (0.2 μB on only 1/3 of the La)", "energy_meV_per_magnetic_atom": 2.8}, {"order": "no moments", "energy_meV_per_magnetic_atom": 4.5}]}, "structure": {"cell": {"a": 5.077}, "sites": [["La", "3c", 0, 0.5, 0.5], ["Tl", "1a", 0, 0, 0]], "relaxed_in": "r²SCAN", "starting_structure": "a measured one from the Crystallography Open Database"}, "ground_state": {"method": "r²SCAN", "program": "dft", "energy_above_hull_meV_per_atom": 3}, "notes_on_the_results": {"notes": ["By their coarse meshes of k-points, the list's energies can be several meV off.", "The magnetic order is undecided, since the lowest states are too close to rank with confidence. One of them has opposed spins and no net moment, and the values are for another. DFT often gives a metal weak moments that the real one lacks, so this one's may not be real.", "This is the lowest state found from six collinear starts. The list's distances and energies, per La, are from rougher runs with fewer k-points, on the structure relaxed from parallel spins. With the full k-points, and relaxed only where that promised a gain, the best other state lies 3.3 meV per La higher."]}}